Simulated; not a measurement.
{"formula": "Zr3Au", "space_group": "Pm-3n", "property": "surface energy and work function", "of": {"face": "(2 1 1)", "termination": "Zr, with ZrAu at 0.56 Å beneath it as cut"}, "method": {"name": "r²SCAN on a slab", "program": "dft", "known_error": "In our r²SCAN tests, work functions were 0.2 eV too low on average and up to 0.7 (37 faces of 16 crystals), and five elements' mean surface energies within 21% of measurement; compounds' are untested."}, "notes": ["The surface stress is rough: in our test on one face of a metal, it went from 0.8 to 1.9 N/m with the mesh and the thickness.", "The cut breaks 26.9 Zr–Zr (2.75 to 3.37 Å) and 21.5 Zr–Au (3.08 Å) bonds per nm², for the two new faces together.", "The slab is bare and stoichiometric. A learned potential (PET-OMat) chose its cut and starting positions, from which r²SCAN relaxed it. A reconstruction may have been missed, and no other thickness was tried.", "The values leave out spin–orbit coupling."], "structure": {"cell": {"a": 5.508}, "sites": [["Zr", "6c", 0.25, 0, 0.5], ["Au", "2a", 0, 0, 0]], "relaxed_in": "r²SCAN", "starting_structure": "a measured one from the Crystallography Open Database", "slab": {"atoms": 40, "thickness_A": 11.2, "surface_cell": {"a": 7.79, "b": 9.54, "gamma": 90.0}}}, "values": {"surface_energy_J_per_m2": 1.83, "work_function_eV": 3.62, "tensile_surface_stress_averaged_over_directions_N_per_m": 2.0, "outer_atoms_move_out_from_slab_middle_A": {"Zr": -0.24}}, "ground_state": {"method": "r²SCAN", "program": "dft", "energy_above_hull_meV_per_atom": 0, "magnetic_order": "none"}, "run_times": {"this_property": ["The learned potential PET-OMat, first guess at the structure, which DFT may not use (8 atoms): 18 s on 4 vCPUs (AMD EPYC).", "The learned potential PET-OMat, screening and relaxations of candidate slabs, 3 runs (at most 112 atoms): from 32 s (1 face) to 1.8 min (8 faces) on 16 vCPUs, summing to 2.9 min.", "r²SCAN relaxation in a fixed cell, 6 runs (cell with vacuum): from 39 s (24 atoms, 35 k-points, 6 steps) to 2.7 min (48 atoms, 28 k-points, 6 steps) on 16 vCPUs (AMD EPYC), summing to 7.7 min.", "r²SCAN single point, 8 runs: from 19 s (16 atoms, 588 k-points) to 85 s (24 atoms, 70 k-points, cell with vacuum) on 16 vCPUs, summing to 6.5 min.", "r²SCAN single point, 3 runs (8 atoms): from 33 s (1,200 k-points) to 99 s (1,218 k-points) on 4 vCPUs (AMD EPYC), summing to 3.2 min.", "Together these used 4.8 vCPU-hours.", "These runs were for 6 cuts of its faces together."]}}